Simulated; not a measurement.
{"formula": "MgSeO4", "space_group": "Cmcm", "property": "point defect", "of": {"defect": "S on O's site", "site": ["O", "8f", 0, 0.2444, 0.0406]}, "method": {"name": "DD-RSH-CAM supercell at one k-point, with the atoms held where r²SCAN left them after a search in PBEsol, and corrected for its size", "program": "VASP 6.6.1, with our DFT code for the band gap and the permittivities, and pydefect 0.10.1 for the correction", "known_error": "This sort of defect wasn't checked systematically, but donors' levels deeper than 0.1 eV were 0.4 eV from measured ones on average, and anion vacancies' 0.2 eV."}, "notes": ["No charge more positive than +4 was calculated, though it may reach one, so a level may be missing. An electron that might trap itself beside it wasn't sought. Only the nearest neighbours are listed, so longer bonds may be left out.", "In our tests on nine oxides of Zn, Cd or main-group metals, DD-RSH-CAM's gap was always wider than the measured one, by 0.7 eV on average. So this gap may be too wide, and levels may lie nearer one edge or both than is given.", "The remaining notes are on the crystal's structure and ground state.", "The gap in r²SCAN is typically 20 to 30% too narrow, by our tests."], "caution": "Some of these results are doubtful; see the notes after them.", "values": {"host_band_gap_eV": 8.07, "stable_charges": null, "transition_levels": [{"charges": "+4/+2", "above_valence_band_eV": null, "below_conduction_band_eV": null}, {"charges": "+2/+1", "above_valence_band_eV": null, "below_conduction_band_eV": null}, {"charges": "+1/0", "above_valence_band_eV": null, "below_conduction_band_eV": null}, {"charges": "0/-2", "above_valence_band_eV": null, "below_conduction_band_eV": null}]}, "structure": {"cell": {"a": 5.441, "b": 8.197, "c": 6.504}, "sites": [["Mg", "4a", 0, 0, 0], ["Se", "4c", 0, 0.3517, 0.25], ["O", "8f", 0, 0.2444, 0.0406], ["O", "8g", 0.2472, 0.4717, 0.25]], "relaxed_in": "r²SCAN", "starting_structure": "a calculated one from the Materials Project"}, "ground_state": {"method": "r²SCAN", "program": "our DFT code", "energy_above_hull_meV_per_atom": 0, "magnetic_order": "none"}, "notes_on_the_results": {"notes": ["Charges from +4 to −2 were calculated, in a supercell of 96 atoms whose images lie 10.9 Å apart. There, at one mean-value k-point, away from Γ, VASP relaxed 26 defect structures with PBEsol, and then, with r²SCAN, the best at each charge that the defect held. A relaxation stops, often at its first step in the second functional, once it is predicted to gain under 4 meV more in the first or 8 meV in the second, and that gain is counted. One that runs out of steps may have up to 50 meV left. The size correction (after Kumagai and Oba) uses a static permittivity of 5.5 to 9.4 by axis. Of two sites it is on the one that is lowest at a charge of 0, by 0.07 eV in PBEsol. Its other charges were started only there, and on another site its levels may differ.", "VASP then ran DD-RSH-CAM on seven of the defect's structures and on the perfect cell, with the atoms held. Those are the states that were stable in r²SCAN or might become so, and the hybrid hasn't tested any other charge. The valence-band top is the perfect cell's highest level, moved by r²SCAN's step from its k-point to the true top, and the gap of 8.1 eV is DD-RSH-CAM's by our DFT code. DD-RSH-CAM's share of exact exchange falls from 100% at short range to 36% at long range, which is the inverse of the crystal's electronic permittivity, and is half way between at 0.3 Å.", "As the Fermi level rises through the gap, the defect's charge seems to go from +4 to +2, then +1, then 0, then −2. (+4/+2) isn't settled, and came out 1.70 eV above the valence-band top and 6.37 eV below the conduction-band bottom. It takes more than one electron at once (negative U), and there the charge +3 lies 0.85 eV higher. (+2/+1) isn't settled, and came out 4.22 eV above the valence-band top and 3.85 eV below the conduction-band bottom. (+1/0) isn't settled, and came out 5.18 eV above the valence-band top and 2.89 eV below the conduction-band bottom. (0/−2) isn't settled: at a charge of −1, its hole might trap itself in so polar a crystal, and no distortion that would trap it was calculated. Whatever that state's energy, the charges 0 and −2 cross 7.23 eV above the valence-band top and 0.84 eV below the conduction-band bottom. The charge of 0 may not be stable at all, since the state at a charge of −1 may lie lower.", "Counting from the valence-band top, the study from r²SCAN's energies, in HSE06's gap of 5.3 eV, has (+2/+1) unsettled at 2.31 eV; (+1/0) at 3.37 eV. That puts (+1/0) 1.97 eV below HSE06's conduction-band bottom. That study's energy at a charge of +1 isn't plain r²SCAN's, whose self-interaction tends to spread a carrier. The trapped hole's energy is taken from its orbital, as calculated in the same structure without that carrier.", "At a charge of 0, it has 2 O at 1.61 Å, where O had 1 Se at 1.62 Å and 1 Mg at 2.02 Å (of which 1 Mg is now 3.11 Å away and 1 Se is now 2.97 Å away), and lies 1.8 Å off the site, and 2 O atoms have moved 2.5 to 2.9 Å off their sites. At a charge of +1, with one unpaired electron and 55% of the atoms' spin on one S, it has 2 O at 1.53 to 1.57 Å, where O had 1 Se at 1.62 Å and 1 Mg at 2.02 Å (of which 1 Mg is now 3.10 Å away and 1 Se is now 2.95 Å away), and lies 1.8 Å off the site, and 2 O atoms have moved 2.5 to 2.7 Å off their sites. At a charge of −2, it has 1 Se at 2.25 Å and 1 Mg at 2.40 Å, where O had 1 Se at 1.62 Å and 1 Mg at 2.02 Å, and lies 0.5 Å off the site, and one Se atom has moved 0.8 Å away from the defect's site. At a charge of +2, it has 3 O at 1.49 to 1.65 Å, where O had 1 Se at 1.62 Å and 1 Mg at 2.02 Å (of which 1 Mg is now 3.12 Å away and 1 Se is now 2.75 Å away), and lies 1.8 Å off the site, and 2 O atoms have moved 2.6 to 2.8 Å off their sites. At a charge of +4, it has 3 O at 1.44 to 1.67 Å, where O had 1 Se at 1.62 Å and 1 Mg at 2.02 Å (of which 1 Mg is now 3.66 Å away and 1 Se is now 3.34 Å away), and lies 1.6 Å off the site, and one Se atom has moved 1.6 Å off its site.", "At a charge of +1, DD-RSH-CAM leaves a force of 3.3 eV/Å, net of any in the perfect cell, on an atom, so that state might gain up to some tenths of an eV by relaxing. With self-interaction taken out, the study in r²SCAN traps a hole 3.37 eV from the valence-band top, at a charge of +1. Methods can differ by half an eV or more on such a carrier, even on one structure."]}, "run_times": {"this_property": ["Our DFT code, r²SCAN DFPT permittivity and Born charges with their ground state (12 atoms, 60 k-points, further k-points of its own for the field's response): 11 s on 16 vCPUs (AMD EPYC).", "Our DFT code, RPA@r²SCAN dielectric matrix at one q-point with its ground state (12 atoms, 4 k-points, 1,302 empty bands, 150 eV screening cutoff): 24 s on 16 vCPUs (AMD EPYC).", "Our DFT code, DD-RSH-CAM single point (12 atoms, 45 k-points): 23 s on 16 vCPUs (AMD EPYC).", "Our DFT code, DD-RSH-CAM's screened stand-in single point with band energies (12 atoms, 45 k-points, bands at 2 k-points): 32 s on 16 vCPUs (AMD EPYC).", "Our DFT code, r²SCAN single point (12 atoms, 60 k-points): 7 s on 4 vCPUs (AMD EPYC).", "Our DFT code, HSE06 single point with band energies (12 atoms, 45 k-points, bands at 2 k-points): 25 s on 16 vCPUs (AMD EPYC).", "Our DFT code, r²SCAN single point with band energies (12 atoms, 180 k-points, bands at 4 k-points): 11 s on 4 vCPUs (AMD EPYC).", "Our DFT code, r²SCAN DFPT Γ-point phonons, permittivity and Born charges with their ground state (12 atoms, 60 k-points, further k-points of its own for the field's response): 22 s on 16 vCPUs (AMD EPYC).", "pydefect, finite-size charge corrections, 37 runs: 2 to 4 s each on 4 vCPUs (AMD EPYC), summing to 98 s.", "Its runs, timed or not, include those on the perfect crystal, and the semilocal search for the defect's structures."]}}